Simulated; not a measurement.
{"material": "amorphous Mg₀.₈Al₀.₂O₀.₆₇N₀.₂₉ on GaN", "family": "amorphous insulators on GaN and silicon carbide", "design": {"channel": "GaN", "host": "Mg", "guest": "Al", "share": 0.2, "nitrogen": 0.3}, "what": "one periodic stack of amorphous Mg₀.₈Al₀.₂O₀.₆₇N₀.₂₉ and GaN(0001), with two interfaces", "formula": "Al15Ga120Mg59H18N143O56", "method": "Quenched from the melt with the learned potential PET-MAD, and partly relaxed in r²SCAN with the channel's inner planes held. The barriers use this stack's line-up, HSE06 edges for the channel, and dielectric-dependent PBE0 edges for the vibrating glass. The channel is two mirrored halves, whose backs are capped with hydrogen and face each other across a gap.", "check_against_measurements": {"summary": "Barriers for holes were compared with 18 photoemission values from three groups, mostly of simple oxides on GaN. A change of insulator within one group's values was 0.63 eV off, against 1.03 eV for predicting no change, but among the metal oxides alone it was hardly better than predicting no change. Barriers for electrons failed the same check (1.6 eV off, no better than no change), and oxynitrides, the interface's own dipole and the other properties are unchecked.", "properties": {"barrier for holes": {"bar": "missed, with an error in a change of 0.63 eV, where 0.5 was allowed and predicting no change gives 1.03", "least_change_taken_as_resolved": "0.65 eV"}}, "failed": {"barrier for electrons": "an error in a change of 1.63 eV, against a bar of 0.50 and 1.60 for predicting no change"}}, "known_limit": "Against 12 measured cases on GaN and SiC, ten of this method's conduction edges were within about 0.8 eV, as often high as low. MgO's was about 3 eV too low, and that of an oxide of Al and Ti 1.5 eV too high. So a change in the barrier for electrons between insulators was no better than predicting none.", "caveats": ["By our own rule, a cell is partly crystallised if its cations' strongest Bragg peak is over half a perfect crystal's. Glassy ones have 0.15 to 0.4 of it, and some lie between.", "The hybrid's gaps of these glasses can miss those of real films by about 2 eV either way. Silica's is 9.9 eV against a measured 8.9 (Afanas'ev and Stesmans, 2000), and MgO's barriers on GaN are 2.3 eV for holes and 0.1 for electrons, against a measured 1.2 and 2.8 (Supardan and colleagues, 2019)."], "why_null": "On GaN, this method put the conduction edge about 3 eV too low for MgO, and 1.5 eV too high for an oxide of Al and Ti, so it gives no barrier for electrons for insulators like those.", "against_photoemission": "This very pair wasn't compared. In the check's MgO on GaN, the insulator's conduction edge over the channel's valence edge is 2.91 eV below one group's measured value, and the barrier for holes is 1.12 eV above one group's measured value. Nitrogen moves the valence edge, and this design may miss by another amount.", "quench_ps": 13.8, "partly_crystallised": false, "strongest_bragg_peak_of_the_cations": 0.362, "barriers_ev": {"electrons": null, "holes": -0.167}, "r2scan_gap_at_one_k_point_ev": 1.125, "largest_force_left_ev_angstrom": 0.115, "structure_from_learned_potential": {"lattice_angstrom": [[9.567, 5.524, 0.0], [-9.567, 5.524, 0.0], [0.0, 0.0, 48.019]], "sites_fractional": [["Ga", 0.9993, 0.5053, 0.583], ["Ga", 0.1669, 0.836, 0.5826], ["Ga", 0.9995, 0.0006, 0.5877], ["Ga", 0.168, 0.3352, 0.584], ["Ga", 0.3351, 0.6732, 0.5815], ["Ga", 0.3355, 0.1704, 0.5893], ["Ga", 0.4964, 0.505, 0.5818], ["Ga", 0.6671, 0.8432, 0.5855], ["Ga", 0.5037, 0.0046, 0.5842], ["Ga", 0.6707, 0.3396, 0.5826], ["Ga", 0.8266, 0.6668, 0.5838], ["Ga", 0.839, 0.1702, 0.5835], ["N", 0.1656, 0.6694, 0.5697], ["N", 0.3359, 0.0064, 0.5719], ["N", 0.1684, 0.1664, 0.5727], ["N", 0.3296, 0.5022, 0.5696], ["N", 0.502, 0.84, 0.5697], ["N", 0.4992, 0.3352, 0.5717], ["N", 0.6647, 0.6732, 0.5706], ["N", 0.8381, 0.0046, 0.5709], ["N", 0.6715, 0.1714, 0.5712], ["N", 0.834, 0.5055, 0.5698], ["N", 0.9969, 0.8344, 0.5716], ["N", 0.0021, 0.3381, 0.571], ["Ga", 0.1664, 0.667, 0.5295], ["Ga", 0.3342, 0.0019, 0.5309], ["Ga", 0.167, 0.1656, 0.5315], ["Ga", 0.3324, 0.4998, 0.5294], ["Ga", 0.5012, 0.8346, 0.5297], ["Ga", 0.4986, 0.3322, 0.5306], ["Ga", 0.6668, 0.6682, 0.5301], ["Ga", 0.8344, 0.0001, 0.5305], ["Ga", 0.6674, 0.1668, 0.5302], ["Ga", 0.8335, 0.501, 0.5296], ["Ga", 0.9993, 0.8341, 0.5306], ["Ga", 0.0005, 0.3337, 0.5301], ["N", 0.0, 0.5, 0.5169], ["N", 0.1667, 0.8333, 0.5169], ["N", 0.0, 0.0, 0.5169], ["N", 0.1667, 0.3333, 0.5169], ["N", 0.3333, 0.6667, 0.5169], ["N", 0.3333, 0.1667, 0.5169], ["N", 0.5, 0.5, 0.5169], ["N", 0.6667, 0.8333, 0.5169], ["N", 0.5, 0.0, 0.5169], ["N", 0.6667, 0.3333, 0.5169], ["N", 0.8333, 0.6667, 0.5169], ["N", 0.8333, 0.1667, 0.5169], ["Ga", 0.0, 0.5, 0.4761], ["Ga", 0.1667, 0.8333, 0.4761], ["Ga", 0.0, 0.0, 0.4761], ["Ga", 0.1667, 0.3333, 0.4761], ["Ga", 0.3333, 0.6667, 0.4761], ["Ga", 0.3333, 0.1667, 0.4761], ["Ga", 0.5, 0.5, 0.4761], ["Ga", 0.6667, 0.8333, 0.4761], ["Ga", 0.5, 0.0, 0.4761], ["Ga", 0.6667, 0.3333, 0.4761], ["Ga", 0.8333, 0.6667, 0.4761], ["Ga", 0.8333, 0.1667, 0.4761], ["N", 0.1667, 0.6667, 0.4628], ["N", 0.3333, 1.0, 0.4628], ["N", 0.1667, 0.1667, 0.4628], ["N", 0.3333, 0.5, 0.4628], ["N", 0.5, 0.8333, 0.4628], ["N", 0.5, 0.3333, 0.4628], ["N", 0.6667, 0.6667, 0.4628], ["N", 0.8333, 1.0, 0.4628], ["N", 0.6667, 0.1667, 0.4628], ["N", 0.8333, 0.5, 0.4628], ["N", 0.0, 0.8333, 0.4628], ["N", 1.0, 0.3333, 0.4628], ["Ga", 0.1667, 0.6667, 0.422], ["Ga", 0.3333, 1.0, 0.422], ["Ga", 0.1667, 0.1667, 0.422], ["Ga", 0.3333, 0.5, 0.422], ["Ga", 0.5, 0.8333, 0.422], ["Ga", 0.5, 0.3333, 0.422], ["Ga", 0.6667, 0.6667, 0.422], ["Ga", 0.8333, 1.0, 0.422], ["Ga", 0.6667, 0.1667, 0.422], ["Ga", 0.8333, 0.5, 0.422], ["Ga", 0.0, 0.8333, 0.422], ["Ga", 1.0, 0.3333, 0.422], ["N", 0.0, 0.5, 0.4087], ["N", 0.1667, 0.8333, 0.4087], ["N", 0.0, 0.0, 0.4087], ["N", 0.1667, 0.3333, 0.4087], ["N", 0.3333, 0.6667, 0.4087], ["N", 0.3333, 0.1667, 0.4087], ["N", 0.5, 0.5, 0.4087], ["N", 0.6667, 0.8333, 0.4087], ["N", 0.5, 0.0, 0.4087], ["N", 0.6667, 0.3333, 0.4087], ["N", 0.8333, 0.6667, 0.4087], ["N", 0.8333, 0.1667, 0.4087], ["Ga", 0.0, 0.5, 0.368], ["Ga", 0.1667, 0.8333, 0.368], ["Ga", 0.0, 0.0, 0.368], ["Ga", 0.1667, 0.3333, 0.368], ["Ga", 0.3333, 0.6667, 0.368], ["Ga", 0.3333, 0.1667, 0.368], ["Ga", 0.5, 0.5, 0.368], ["Ga", 0.6667, 0.8333, 0.368], ["Ga", 0.5, 0.0, 0.368], ["Ga", 0.6667, 0.3333, 0.368], ["Ga", 0.8333, 0.6667, 0.368], ["Ga", 0.8333, 0.1667, 0.368], ["N", 0.1667, 0.6667, 0.3546], ["N", 0.3333, 1.0, 0.3546], ["N", 0.1667, 0.1667, 0.3546], ["N", 0.3333, 0.5, 0.3546], ["N", 0.5, 0.8333, 0.3546], ["N", 0.5, 0.3333, 0.3546], ["N", 0.6667, 0.6667, 0.3546], ["N", 0.8333, 1.0, 0.3546], ["N", 0.6667, 0.1667, 0.3546], ["N", 0.8333, 0.5, 0.3546], ["N", 0.0, 0.8333, 0.3546], ["N", 1.0, 0.3333, 0.3546], ["H", 0.3333, 1.0, 0.3334], ["H", 0.1667, 0.1667, 0.3334], ["H", 0.3333, 0.5, 0.3334], ["H", 0.5, 0.8333, 0.3334], ["H", 0.6667, 0.6667, 0.3334], ["H", 0.6667, 0.1667, 0.3334], ["H", 0.8333, 0.5, 0.3334], ["H", 0.0, 0.8333, 0.3334], ["H", 1.0, 0.3333, 0.3334], ["Ga", 0.002, 0.5031, 0.0025], ["Ga", 0.1676, 0.8369, 0.9999], ["Ga", 0.0034, 0.0038, 0.9952], ["Ga", 0.1721, 0.3349, 0.0028], ["Ga", 0.3343, 0.6662, 0.0024], ["Ga", 0.3389, 0.1653, 0.0017], ["Ga", 0.5031, 0.4991, 0.0014], ["Ga", 0.6702, 0.8377, 0.0009], ["Ga", 0.504, 0.0013, 0.9969], ["Ga", 0.6729, 0.3362, 0.9986], ["Ga", 0.8365, 0.6704, 0.0008], ["Ga", 0.836, 0.1713, 0.0001], ["N", 0.168, 0.671, 0.0137], ["N", 0.3367, 0.9977, 0.0132], ["N", 0.1696, 0.1655, 0.0128], ["N", 0.3373, 0.5009, 0.0147], ["N", 0.5019, 0.8357, 0.0133], ["N", 0.5035, 0.3331, 0.0138], ["N", 0.6687, 0.669, 0.0135], ["N", 0.8394, 0.0053, 0.0123], ["N", 0.6682, 0.1659, 0.0129], ["N", 0.8371, 0.5044, 0.0142], ["N", 0.0033, 0.8395, 0.0125], ["N", 0.0033, 0.3356, 0.0138], ["Ga", 0.1668, 0.6678, 0.0546], ["Ga", 0.3344, 0.9993, 0.054], ["Ga", 0.1663, 0.165, 0.0539], ["Ga", 0.3343, 0.5002, 0.055], ["Ga", 0.501, 0.835, 0.054], ["Ga", 0.5009, 0.3332, 0.0543], ["Ga", 0.667, 0.6671, 0.0543], ["Ga", 0.8351, 0.001, 0.0534], ["Ga", 0.6663, 0.1662, 0.0535], ["Ga", 0.8329, 0.5002, 0.0544], ["Ga", 0.0007, 0.8349, 0.0535], ["Ga", 0.9997, 0.333, 0.0547], ["N", 0.0, 0.5, 0.0674], ["N", 0.1667, 0.8333, 0.0674], ["N", 0.0, 0.0, 0.0674], ["N", 0.1667, 0.3333, 0.0674], ["N", 0.3333, 0.6667, 0.0674], ["N", 0.3333, 0.1667, 0.0674], ["N", 0.5, 0.5, 0.0674], ["N", 0.6667, 0.8333, 0.0674], ["N", 0.5, 0.0, 0.0674], ["N", 0.6667, 0.3333, 0.0674], ["N", 0.8333, 0.6667, 0.0674], ["N", 0.8333, 0.1667, 0.0674], ["Ga", 0.0, 0.5, 0.1082], ["Ga", 0.1667, 0.8333, 0.1082], ["Ga", 0.0, 0.0, 0.1082], ["Ga", 0.1667, 0.3333, 0.1082], ["Ga", 0.3333, 0.6667, 0.1082], ["Ga", 0.3333, 0.1667, 0.1082], ["Ga", 0.5, 0.5, 0.1082], ["Ga", 0.6667, 0.8333, 0.1082], ["Ga", 0.5, 0.0, 0.1082], ["Ga", 0.6667, 0.3333, 0.1082], ["Ga", 0.8333, 0.6667, 0.1082], ["Ga", 0.8333, 0.1667, 0.1082], ["N", 0.1667, 0.6667, 0.1215], ["N", 0.3333, 1.0, 0.1215], ["N", 0.1667, 0.1667, 0.1215], ["N", 0.3333, 0.5, 0.1215], ["N", 0.5, 0.8333, 0.1215], ["N", 0.5, 0.3333, 0.1215], ["N", 0.6667, 0.6667, 0.1215], ["N", 0.8333, 1.0, 0.1215], ["N", 0.6667, 0.1667, 0.1215], ["N", 0.8333, 0.5, 0.1215], ["N", 0.0, 0.8333, 0.1215], ["N", 1.0, 0.3333, 0.1215], ["Ga", 0.1667, 0.6667, 0.1623], ["Ga", 0.3333, 1.0, 0.1623], ["Ga", 0.1667, 0.1667, 0.1623], ["Ga", 0.3333, 0.5, 0.1623], ["Ga", 0.5, 0.8333, 0.1623], ["Ga", 0.5, 0.3333, 0.1623], ["Ga", 0.6667, 0.6667, 0.1623], ["Ga", 0.8333, 1.0, 0.1623], ["Ga", 0.6667, 0.1667, 0.1623], ["Ga", 0.8333, 0.5, 0.1623], ["Ga", 0.0, 0.8333, 0.1623], ["Ga", 1.0, 0.3333, 0.1623], ["N", 0.0, 0.5, 0.1756], ["N", 0.1667, 0.8333, 0.1756], ["N", 0.0, 0.0, 0.1756], ["N", 0.1667, 0.3333, 0.1756], ["N", 0.3333, 0.6667, 0.1756], ["N", 0.3333, 0.1667, 0.1756], ["N", 0.5, 0.5, 0.1756], ["N", 0.6667, 0.8333, 0.1756], ["N", 0.5, 0.0, 0.1756], ["N", 0.6667, 0.3333, 0.1756], ["N", 0.8333, 0.6667, 0.1756], ["N", 0.8333, 0.1667, 0.1756], ["Ga", 0.0, 0.5, 0.2163], ["Ga", 0.1667, 0.8333, 0.2163], ["Ga", 0.0, 0.0, 0.2163], ["Ga", 0.1667, 0.3333, 0.2163], ["Ga", 0.3333, 0.6667, 0.2163], ["Ga", 0.3333, 0.1667, 0.2163], ["Ga", 0.5, 0.5, 0.2163], ["Ga", 0.6667, 0.8333, 0.2163], ["Ga", 0.5, 0.0, 0.2163], ["Ga", 0.6667, 0.3333, 0.2163], ["Ga", 0.8333, 0.6667, 0.2163], ["Ga", 0.8333, 0.1667, 0.2163], ["N", 0.1667, 0.6667, 0.2297], ["N", 0.3333, 1.0, 0.2297], ["N", 0.1667, 0.1667, 0.2297], ["N", 0.3333, 0.5, 0.2297], ["N", 0.5, 0.8333, 0.2297], ["N", 0.5, 0.3333, 0.2297], ["N", 0.6667, 0.6667, 0.2297], ["N", 0.8333, 1.0, 0.2297], ["N", 0.6667, 0.1667, 0.2297], ["N", 0.8333, 0.5, 0.2297], ["N", 0.0, 0.8333, 0.2297], ["N", 1.0, 0.3333, 0.2297], ["H", 0.3333, 1.0, 0.2509], ["H", 0.1667, 0.1667, 0.2509], ["H", 0.3333, 0.5, 0.2509], ["H", 0.5, 0.8333, 0.2509], ["H", 0.6667, 0.6667, 0.2509], ["H", 0.6667, 0.1667, 0.2509], ["H", 0.8333, 0.5, 0.2509], ["H", 0.0, 0.8333, 0.2509], ["H", 1.0, 0.3333, 0.2509], ["Mg", 0.0953, 0.672, 0.884], ["Mg", 0.5101, 0.335, 0.9458], ["O", 0.828, 0.4902, 0.7147], ["Mg", 0.781, 0.5093, 0.7531], ["Mg", 0.2282, 0.3644, 0.7826], ["O", 0.4862, 0.5082, 0.6203], ["Al", 0.9851, 0.6975, 0.7846], ["Al", 0.5253, 0.5564, 0.6912], ["N", 0.5666, 0.4241, 0.818], ["Al", 0.6064, 0.9611, 0.7531], ["O", 0.8261, 0.0114, 0.6748], ["Mg", 0.4858, 0.8095, 0.9472], ["O", 0.4793, 0.6663, 0.9201], ["N", 0.9725, 0.6286, 0.8207], ["Al", 0.7753, 0.4958, 0.8272], ["Mg", 0.1433, 0.9647, 0.74], ["Mg", 0.9849, 0.8036, 0.839], ["O", 0.4117, 0.8341, 0.8176], ["Mg", 0.9519, 0.1569, 0.7588], ["O", 0.2574, 0.7267, 0.9092], ["N", 0.3459, 0.1771, 0.6305], ["N", 0.7801, 0.022, 0.903], ["N", 0.769, 0.9655, 0.7672], ["Al", 0.3359, 0.9959, 0.9465], ["N", 0.9801, 0.5522, 0.7629], ["Mg", 0.1719, 0.0536, 0.7929], ["N", 0.4937, 0.994, 0.9567], ["O", 0.5831, 0.3859, 0.7609], ["Mg", 0.5798, 0.2571, 0.7908], ["Mg", 0.3453, 0.6278, 0.8876], ["Mg", 0.2038, 0.9858, 0.8721], ["O", 0.4997, 0.4947, 0.9624], ["O", 0.8505, 0.1724, 0.624], ["O", 0.4653, 0.2053, 0.7078], ["Al", 0.3897, 0.2652, 0.828], ["Mg", 0.3815, 0.9643, 0.7939], ["Mg", 0.9845, 0.4474, 0.7976], ["Mg", 0.6843, 0.1872, 0.6367], ["Mg", 0.6631, 0.1789, 0.9407], ["N", 0.1599, 0.863, 0.7784], ["O", 0.9826, 0.7032, 0.6698], ["Mg", 0.7848, 0.859, 0.802], ["Mg", 0.6507, 0.8572, 0.6949], ["O", 0.1686, 0.3374, 0.6229], ["Mg", 0.1688, 0.767, 0.6914], ["Al", 0.5936, 0.5218, 0.7852], ["O", 0.6688, 0.8421, 0.9621], ["Mg", 0.985, 0.835, 0.9406], ["O", 0.2363, 0.2819, 0.8185], ["N", 0.6606, 0.6888, 0.7144], ["O", 0.2199, 0.8305, 0.8584], ["Mg", 0.1636, 0.1703, 0.6393], ["O", 0.5078, 0.6712, 0.6666], ["Mg", 0.3346, 0.9889, 0.6378], ["Mg", 0.9525, 0.0159, 0.8876], ["O", 0.2137, 0.5422, 0.8049], ["N", 0.3435, 0.1885, 0.8631], ["O", 0.5867, 0.2776, 0.9089], ["N", 0.6835, 0.3466, 0.9606], ["Mg", 0.0159, 0.3603, 0.64], ["Mg", 0.3671, 0.2609, 0.682], ["O", 0.5148, 0.0172, 0.6232], ["Al", 0.4169, 0.2039, 0.8969], ["Mg", 0.2193, 0.443, 0.838], ["Al", 0.8482, 0.6918, 0.8894], ["O", 0.6829, 0.3508, 0.6214], ["O", 0.5799, 0.0777, 0.7776], ["Mg", 0.4055, 0.2915, 0.7402], ["Mg", 0.6392, 0.8163, 0.898], ["O", 0.7689, 0.285, 0.6713], ["Al", 0.0224, 0.3497, 0.9502], ["O", 0.4957, 0.8182, 0.8723], ["O", 0.336, 0.682, 0.6194], ["O", 0.3735, 0.4936, 0.8644], ["Mg", 0.8421, 0.5106, 0.6426], ["Mg", 0.6428, 0.6773, 0.6357], ["Mg", 0.8061, 0.1659, 0.699], ["Mg", 0.157, 0.2589, 0.718], ["O", 0.5963, 0.7365, 0.8232], ["N", 0.6175, 0.0028, 0.7152], ["N", 0.7861, 0.6721, 0.7786], ["N", 0.0018, 0.8641, 0.8817], ["O", 0.8083, 0.6554, 0.6232], ["N", 0.1828, 0.1762, 0.7551], ["Mg", 0.8293, 0.0124, 0.9436], ["O", 0.8379, 0.6757, 0.9621], ["Mg", 0.9869, 0.9944, 0.6864], ["Al", 0.9839, 0.4747, 0.7292], ["O", 0.3339, 0.0221, 0.9091], ["Mg", 0.221, 0.7496, 0.749], ["Mg", 0.1721, 0.6675, 0.6384], ["O", 0.978, 0.2563, 0.7954], ["Al", 0.0285, 0.3693, 0.8833], ["Mg", 0.1918, 0.1836, 0.9465], ["O", 0.7557, 0.7376, 0.9121], ["O", 0.0966, 0.4088, 0.9174], ["Mg", 0.441, 0.008, 0.7052], ["Mg", 0.5661, 0.5631, 0.8471], ["Al", 0.8051, 0.1284, 0.8716], ["O", 0.5706, 0.4401, 0.6722], ["Mg", 0.0112, 0.1496, 0.8269], ["O", 0.963, 0.875, 0.7185], ["N", 0.9965, 0.3094, 0.7227], ["O", 0.4396, 0.5295, 0.7756], ["O", 0.2556, 0.9016, 0.7211], ["O", 0.1487, 0.6159, 0.7163], ["Mg", 0.4712, 0.6254, 0.7398], ["O", 0.9163, 0.5908, 0.9087], ["Mg", 0.3449, 0.5046, 0.9437], ["Mg", 0.1957, 0.7005, 0.8274], ["Mg", 0.759, 0.1472, 0.8023], ["O", 0.8452, 0.3046, 0.8804], ["O", 0.1722, 0.8421, 0.9584], ["Mg", 0.2069, 0.4976, 0.6988], ["N", 0.6687, 0.8614, 0.6242], ["O", 0.3359, 0.2894, 0.9169], ["O", 0.438, 0.7801, 0.7571], ["O", 0.1618, 0.165, 0.6818], ["Mg", 0.3735, 0.8871, 0.8859], ["Mg", 0.8559, 0.6796, 0.702], ["N", 0.3586, 0.4401, 0.7107], ["Al", 0.5659, 0.8714, 0.8379], ["N", 0.0391, 0.2196, 0.8683], ["Mg", 0.5224, 0.3635, 0.6331], ["Mg", 0.9903, 0.8121, 0.6358], ["O", 0.9943, 0.509, 0.6217], ["O", 0.9901, 0.9634, 0.8173], ["Mg", 0.4187, 0.6844, 0.7948], ["Mg", 0.3279, 0.5222, 0.6389], ["O", 0.8587, 0.1973, 0.9595], ["O", 0.1372, 0.5301, 0.8651], ["O", 0.1694, 0.5131, 0.6614], ["Mg", 0.2567, 0.3002, 0.8791], ["O", 0.1635, 0.8301, 0.6212], ["O", 0.3219, 0.6513, 0.9643], ["N", 0.008, 0.0141, 0.9555], ["O", 0.0121, 0.4994, 0.9625], ["Mg", 0.1755, 0.6671, 0.9451], ["Al", 0.8309, 0.0048, 0.637], ["Mg", 0.66, 0.3418, 0.6952], ["N", 0.7501, 0.565, 0.8619], ["Mg", 0.8491, 0.5161, 0.9474], ["Mg", 0.798, 0.8155, 0.7455], ["O", 0.3368, 0.861, 0.6668], ["O", 0.1708, 0.3407, 0.9634], ["O", 0.3409, 0.1498, 0.9621], ["N", 0.7356, 0.0385, 0.8382], ["Mg", 0.7501, 0.4101, 0.887], ["N", 0.988, 0.9935, 0.6283], ["Mg", 0.6574, 0.6694, 0.9464], ["O", 0.7696, 0.3424, 0.8099], ["O", 0.3786, 0.1371, 0.8037], ["Mg", 0.4833, 0.8346, 0.6414]]}, "structure_after_r2scan": {"lattice_angstrom": [[9.567, 5.524, 0.0], [-9.567, 5.524, 0.0], [0.0, 0.0, 48.019]], "sites_fractional": [["Ga", 0.9981, 0.5011, 0.5829], ["Ga", 0.1643, 0.831, 0.5825], ["Ga", 0.9966, 0.9961, 0.5872], ["Ga", 0.1674, 0.33, 0.5838], ["Ga", 0.3337, 0.6681, 0.5815], ["Ga", 0.3321, 0.164, 0.5891], ["Ga", 0.4952, 0.4995, 0.582], ["Ga", 0.6644, 0.8388, 0.5854], ["Ga", 0.5006, 0.9995, 0.584], ["Ga", 0.6694, 0.3356, 0.5832], ["Ga", 0.8249, 0.6637, 0.5833], ["Ga", 0.837, 0.1654, 0.5839], ["N", 0.1644, 0.6652, 0.5697], ["N", 0.3333, 0.001, 0.5717], ["N", 0.1662, 0.1618, 0.5722], ["N", 0.329, 0.4978, 0.5697], ["N", 0.4996, 0.8357, 0.5697], ["N", 0.4982, 0.3305, 0.5717], ["N", 0.6624, 0.6688, 0.5705], ["N", 0.8353, 0.0007, 0.5708], ["N", 0.6698, 0.1675, 0.5715], ["N", 0.8324, 0.5016, 0.57], ["N", 0.9953, 0.8307, 0.5713], ["N", 0.0006, 0.3337, 0.5712], ["Ga", 0.1663, 0.6667, 0.5296], ["Ga", 0.3338, 0.0013, 0.5309], ["Ga", 0.1668, 0.165, 0.5313], ["Ga", 0.3324, 0.4993, 0.5296], ["Ga", 0.5009, 0.8343, 0.5298], ["Ga", 0.4987, 0.3317, 0.5308], ["Ga", 0.6663, 0.6677, 0.5302], ["Ga", 0.8341, 0.9998, 0.5306], ["Ga", 0.6673, 0.1665, 0.5304], ["Ga", 0.8332, 0.5006, 0.5297], ["Ga", 0.9991, 0.8337, 0.5306], ["Ga", 0.0003, 0.3331, 0.5303], ["N", 0.0, 0.5, 0.5169], ["N", 0.1667, 0.8333, 0.5169], ["N", 0.0, 0.0, 0.5169], ["N", 0.1667, 0.3333, 0.5169], ["N", 0.3333, 0.6667, 0.5169], ["N", 0.3333, 0.1667, 0.5169], ["N", 0.5, 0.5, 0.5169], ["N", 0.6667, 0.8333, 0.5169], ["N", 0.5, 0.0, 0.5169], ["N", 0.6667, 0.3333, 0.5169], ["N", 0.8333, 0.6667, 0.5169], ["N", 0.8333, 0.1667, 0.5169], ["Ga", 0.0, 0.5, 0.4761], ["Ga", 0.1667, 0.8333, 0.4761], ["Ga", 0.0, 0.0, 0.4761], ["Ga", 0.1667, 0.3333, 0.4761], ["Ga", 0.3333, 0.6667, 0.4761], ["Ga", 0.3333, 0.1667, 0.4761], ["Ga", 0.5, 0.5, 0.4761], ["Ga", 0.6667, 0.8333, 0.4761], ["Ga", 0.5, 0.0, 0.4761], ["Ga", 0.6667, 0.3333, 0.4761], ["Ga", 0.8333, 0.6667, 0.4761], ["Ga", 0.8333, 0.1667, 0.4761], ["N", 0.1667, 0.6667, 0.4628], ["N", 0.3333, 1.0, 0.4628], ["N", 0.1667, 0.1667, 0.4628], ["N", 0.3333, 0.5, 0.4628], ["N", 0.5, 0.8333, 0.4628], ["N", 0.5, 0.3333, 0.4628], ["N", 0.6667, 0.6667, 0.4628], ["N", 0.8333, 1.0, 0.4628], ["N", 0.6667, 0.1667, 0.4628], ["N", 0.8333, 0.5, 0.4628], ["N", 0.0, 0.8333, 0.4628], ["N", 1.0, 0.3333, 0.4628], ["Ga", 0.1667, 0.6667, 0.422], ["Ga", 0.3333, 1.0, 0.422], ["Ga", 0.1667, 0.1667, 0.422], ["Ga", 0.3333, 0.5, 0.422], ["Ga", 0.5, 0.8333, 0.422], ["Ga", 0.5, 0.3333, 0.422], ["Ga", 0.6667, 0.6667, 0.422], ["Ga", 0.8333, 1.0, 0.422], ["Ga", 0.6667, 0.1667, 0.422], ["Ga", 0.8333, 0.5, 0.422], ["Ga", 0.0, 0.8333, 0.422], ["Ga", 1.0, 0.3333, 0.422], ["N", 0.0, 0.5, 0.4087], ["N", 0.1667, 0.8333, 0.4087], ["N", 0.0, 0.0, 0.4087], ["N", 0.1667, 0.3333, 0.4087], ["N", 0.3333, 0.6667, 0.4087], ["N", 0.3333, 0.1667, 0.4087], ["N", 0.5, 0.5, 0.4087], ["N", 0.6667, 0.8333, 0.4087], ["N", 0.5, 0.0, 0.4087], ["N", 0.6667, 0.3333, 0.4087], ["N", 0.8333, 0.6667, 0.4087], ["N", 0.8333, 0.1667, 0.4087], ["Ga", 0.0, 0.5, 0.368], ["Ga", 0.1667, 0.8333, 0.368], ["Ga", 0.0, 0.0, 0.368], ["Ga", 0.1667, 0.3333, 0.368], ["Ga", 0.3333, 0.6667, 0.368], ["Ga", 0.3333, 0.1667, 0.368], ["Ga", 0.5, 0.5, 0.368], ["Ga", 0.6667, 0.8333, 0.368], ["Ga", 0.5, 0.0, 0.368], ["Ga", 0.6667, 0.3333, 0.368], ["Ga", 0.8333, 0.6667, 0.368], ["Ga", 0.8333, 0.1667, 0.368], ["N", 0.1667, 0.6667, 0.3546], ["N", 0.3333, 1.0, 0.3546], ["N", 0.1667, 0.1667, 0.3546], ["N", 0.3333, 0.5, 0.3546], ["N", 0.5, 0.8333, 0.3546], ["N", 0.5, 0.3333, 0.3546], ["N", 0.6667, 0.6667, 0.3546], ["N", 0.8333, 1.0, 0.3546], ["N", 0.6667, 0.1667, 0.3546], ["N", 0.8333, 0.5, 0.3546], ["N", 0.0, 0.8333, 0.3546], ["N", 1.0, 0.3333, 0.3546], ["H", 0.3333, 1.0, 0.3334], ["H", 0.1667, 0.1667, 0.3334], ["H", 0.3333, 0.5, 0.3334], ["H", 0.5, 0.8333, 0.3334], ["H", 0.6667, 0.6667, 0.3334], ["H", 0.6667, 0.1667, 0.3334], ["H", 0.8333, 0.5, 0.3334], ["H", 0.0, 0.8333, 0.3334], ["H", 1.0, 0.3333, 0.3334], ["Ga", 1.0, 0.5008, 0.0023], ["Ga", 0.1658, 0.8357, 0.0004], ["Ga", 0.0008, 0.0028, 0.9951], ["Ga", 0.1701, 0.3337, 0.0026], ["Ga", 0.3327, 0.6664, 0.0034], ["Ga", 0.3367, 0.1633, 0.0019], ["Ga", 0.5014, 0.4966, 0.0014], ["Ga", 0.6681, 0.8343, 0.0008], ["Ga", 0.5024, 0.9999, 0.9975], ["Ga", 0.6693, 0.3342, 0.9981], ["Ga", 0.8361, 0.6704, 0.9995], ["Ga", 0.8329, 0.1687, 0.0003], ["N", 0.165, 0.6691, 0.0141], ["N", 0.335, 0.9964, 0.0137], ["N", 0.1683, 0.1652, 0.0129], ["N", 0.3357, 0.4996, 0.0146], ["N", 0.5018, 0.8347, 0.0138], ["N", 0.5012, 0.3311, 0.014], ["N", 0.668, 0.6665, 0.0132], ["N", 0.8361, 0.0029, 0.0125], ["N", 0.6668, 0.1656, 0.0131], ["N", 0.8355, 0.5038, 0.0136], ["N", 0.0012, 0.8381, 0.0125], ["N", 0.0014, 0.3338, 0.0137], ["Ga", 0.166, 0.6676, 0.0547], ["Ga", 0.3342, 0.9991, 0.0541], ["Ga", 0.1661, 0.165, 0.0537], ["Ga", 0.3341, 0.4997, 0.0549], ["Ga", 0.5012, 0.8351, 0.0541], ["Ga", 0.5006, 0.3329, 0.0542], ["Ga", 0.6673, 0.6669, 0.054], ["Ga", 0.8347, 0.0007, 0.0534], ["Ga", 0.6661, 0.1663, 0.0535], ["Ga", 0.8326, 0.5004, 0.054], ["Ga", 1.0, 0.8345, 0.0533], ["Ga", 0.9995, 0.3328, 0.0546], ["N", 0.0, 0.5, 0.0674], ["N", 0.1667, 0.8333, 0.0674], ["N", 0.0, 0.0, 0.0674], ["N", 0.1667, 0.3333, 0.0674], ["N", 0.3333, 0.6667, 0.0674], ["N", 0.3333, 0.1667, 0.0674], ["N", 0.5, 0.5, 0.0674], ["N", 0.6667, 0.8333, 0.0674], ["N", 0.5, 0.0, 0.0674], ["N", 0.6667, 0.3333, 0.0674], ["N", 0.8333, 0.6667, 0.0674], ["N", 0.8333, 0.1667, 0.0674], ["Ga", 0.0, 0.5, 0.1082], ["Ga", 0.1667, 0.8333, 0.1082], ["Ga", 0.0, 0.0, 0.1082], ["Ga", 0.1667, 0.3333, 0.1082], ["Ga", 0.3333, 0.6667, 0.1082], ["Ga", 0.3333, 0.1667, 0.1082], ["Ga", 0.5, 0.5, 0.1082], ["Ga", 0.6667, 0.8333, 0.1082], ["Ga", 0.5, 0.0, 0.1082], ["Ga", 0.6667, 0.3333, 0.1082], ["Ga", 0.8333, 0.6667, 0.1082], ["Ga", 0.8333, 0.1667, 0.1082], ["N", 0.1667, 0.6667, 0.1215], ["N", 0.3333, 1.0, 0.1215], ["N", 0.1667, 0.1667, 0.1215], ["N", 0.3333, 0.5, 0.1215], ["N", 0.5, 0.8333, 0.1215], ["N", 0.5, 0.3333, 0.1215], ["N", 0.6667, 0.6667, 0.1215], ["N", 0.8333, 1.0, 0.1215], ["N", 0.6667, 0.1667, 0.1215], ["N", 0.8333, 0.5, 0.1215], ["N", 0.0, 0.8333, 0.1215], ["N", 1.0, 0.3333, 0.1215], ["Ga", 0.1667, 0.6667, 0.1623], ["Ga", 0.3333, 1.0, 0.1623], ["Ga", 0.1667, 0.1667, 0.1623], ["Ga", 0.3333, 0.5, 0.1623], ["Ga", 0.5, 0.8333, 0.1623], ["Ga", 0.5, 0.3333, 0.1623], ["Ga", 0.6667, 0.6667, 0.1623], ["Ga", 0.8333, 1.0, 0.1623], ["Ga", 0.6667, 0.1667, 0.1623], ["Ga", 0.8333, 0.5, 0.1623], ["Ga", 0.0, 0.8333, 0.1623], ["Ga", 1.0, 0.3333, 0.1623], ["N", 0.0, 0.5, 0.1756], ["N", 0.1667, 0.8333, 0.1756], ["N", 0.0, 0.0, 0.1756], ["N", 0.1667, 0.3333, 0.1756], ["N", 0.3333, 0.6667, 0.1756], ["N", 0.3333, 0.1667, 0.1756], ["N", 0.5, 0.5, 0.1756], ["N", 0.6667, 0.8333, 0.1756], ["N", 0.5, 0.0, 0.1756], ["N", 0.6667, 0.3333, 0.1756], ["N", 0.8333, 0.6667, 0.1756], ["N", 0.8333, 0.1667, 0.1756], ["Ga", 0.0, 0.5, 0.2163], ["Ga", 0.1667, 0.8333, 0.2163], ["Ga", 0.0, 0.0, 0.2163], ["Ga", 0.1667, 0.3333, 0.2163], ["Ga", 0.3333, 0.6667, 0.2163], ["Ga", 0.3333, 0.1667, 0.2163], ["Ga", 0.5, 0.5, 0.2163], ["Ga", 0.6667, 0.8333, 0.2163], ["Ga", 0.5, 0.0, 0.2163], ["Ga", 0.6667, 0.3333, 0.2163], ["Ga", 0.8333, 0.6667, 0.2163], ["Ga", 0.8333, 0.1667, 0.2163], ["N", 0.1667, 0.6667, 0.2297], ["N", 0.3333, 1.0, 0.2297], ["N", 0.1667, 0.1667, 0.2297], ["N", 0.3333, 0.5, 0.2297], ["N", 0.5, 0.8333, 0.2297], ["N", 0.5, 0.3333, 0.2297], ["N", 0.6667, 0.6667, 0.2297], ["N", 0.8333, 1.0, 0.2297], ["N", 0.6667, 0.1667, 0.2297], ["N", 0.8333, 0.5, 0.2297], ["N", 0.0, 0.8333, 0.2297], ["N", 1.0, 0.3333, 0.2297], ["H", 0.3333, 1.0, 0.2509], ["H", 0.1667, 0.1667, 0.2509], ["H", 0.3333, 0.5, 0.2509], ["H", 0.5, 0.8333, 0.2509], ["H", 0.6667, 0.6667, 0.2509], ["H", 0.6667, 0.1667, 0.2509], ["H", 0.8333, 0.5, 0.2509], ["H", 0.0, 0.8333, 0.2509], ["H", 1.0, 0.3333, 0.2509], ["Mg", 0.0682, 0.6271, 0.8853], ["Mg", 0.5021, 0.328, 0.9444], ["O", 0.8138, 0.4649, 0.7141], ["Mg", 0.767, 0.4763, 0.7533], ["Mg", 0.2148, 0.3326, 0.7835], ["O", 0.4852, 0.4983, 0.6204], ["Al", 0.9749, 0.6632, 0.784], ["Al", 0.5146, 0.5355, 0.6913], ["N", 0.5556, 0.393, 0.8195], ["Al", 0.5905, 0.9251, 0.7542], ["O", 0.815, 0.9864, 0.6753], ["Mg", 0.4844, 0.8082, 0.9475], ["O", 0.4587, 0.6586, 0.9211], ["N", 0.9643, 0.5877, 0.8189], ["Al", 0.7678, 0.4678, 0.8254], ["Mg", 0.1297, 0.9353, 0.7409], ["Mg", 0.9732, 0.7547, 0.8395], ["O", 0.3804, 0.7919, 0.8184], ["Mg", 0.9366, 0.1216, 0.7597], ["O", 0.2312, 0.6972, 0.9091], ["N", 0.339, 0.1647, 0.6298], ["N", 0.7564, 0.9999, 0.9038], ["N", 0.7542, 0.93, 0.7685], ["Al", 0.3329, 0.9904, 0.9475], ["N", 0.9672, 0.5194, 0.762], ["Mg", 0.1571, 0.0195, 0.7943], ["N", 0.4913, 0.9904, 0.9578], ["O", 0.5689, 0.3508, 0.7618], ["Mg", 0.5662, 0.2201, 0.7914], ["Mg", 0.3258, 0.5997, 0.8881], ["Mg", 0.173, 0.9603, 0.8751], ["O", 0.4938, 0.4884, 0.9626], ["O", 0.8471, 0.1646, 0.6245], ["O", 0.4479, 0.1794, 0.7089], ["Al", 0.3784, 0.2323, 0.8283], ["Mg", 0.3603, 0.9267, 0.7941], ["Mg", 0.9705, 0.4126, 0.797], ["Mg", 0.6765, 0.1742, 0.637], ["Mg", 0.6561, 0.1728, 0.9405], ["N", 0.1441, 0.8327, 0.778], ["O", 0.9704, 0.6864, 0.6693], ["Mg", 0.7694, 0.8195, 0.8032], ["Mg", 0.638, 0.8294, 0.6955], ["O", 0.1685, 0.3276, 0.6226], ["Mg", 0.1564, 0.746, 0.6914], ["Al", 0.579, 0.486, 0.786], ["O", 0.6644, 0.8322, 0.9621], ["Mg", 0.9945, 0.8442, 0.9386], ["O", 0.2247, 0.2456, 0.8184], ["N", 0.6485, 0.6619, 0.7151], ["O", 0.1694, 0.7936, 0.8591], ["Mg", 0.1575, 0.1573, 0.6397], ["O", 0.5028, 0.6543, 0.6667], ["Mg", 0.3281, 0.978, 0.6379], ["Mg", 0.937, 0.0088, 0.8884], ["O", 0.1987, 0.4985, 0.805], ["N", 0.3317, 0.1557, 0.8634], ["O", 0.582, 0.2552, 0.9078], ["N", 0.6751, 0.3414, 0.9602], ["Mg", 0.017, 0.3516, 0.6387], ["Mg", 0.3553, 0.2469, 0.6842], ["O", 0.5074, 0.0069, 0.623], ["Al", 0.4102, 0.1765, 0.8966], ["Mg", 0.206, 0.4053, 0.8389], ["Al", 0.8337, 0.6739, 0.8906], ["O", 0.6816, 0.3442, 0.6222], ["O", 0.5614, 0.0386, 0.7787], ["Mg", 0.389, 0.2529, 0.7424], ["Mg", 0.6141, 0.791, 0.8967], ["O", 0.7307, 0.2363, 0.674], ["Al", 0.0133, 0.3412, 0.9499], ["O", 0.4659, 0.7898, 0.8721], ["O", 0.3337, 0.6716, 0.6194], ["O", 0.3663, 0.4711, 0.8649], ["Mg", 0.8423, 0.5123, 0.6414], ["Mg", 0.6391, 0.6697, 0.6356], ["Mg", 0.7871, 0.1348, 0.7002], ["Mg", 0.1456, 0.2377, 0.7192], ["O", 0.5773, 0.7075, 0.8238], ["N", 0.6023, 0.9693, 0.7166], ["N", 0.7711, 0.636, 0.7795], ["N", 0.9845, 0.8553, 0.8936], ["O", 0.8054, 0.6518, 0.6226], ["N", 0.1679, 0.1464, 0.7555], ["Mg", 0.8207, 0.0054, 0.944], ["O", 0.8396, 0.6775, 0.9605], ["Mg", 0.975, 0.976, 0.6893], ["Al", 0.9687, 0.446, 0.7282], ["O", 0.3232, 0.9988, 0.91], ["Mg", 0.2065, 0.7193, 0.7486], ["Mg", 0.1722, 0.6606, 0.6387], ["O", 0.9613, 0.2176, 0.7964], ["Al", 0.0114, 0.3358, 0.8817], ["Mg", 0.1876, 0.1793, 0.9461], ["O", 0.6955, 0.6753, 0.9068], ["O", 0.068, 0.38, 0.9162], ["Mg", 0.4313, 0.9851, 0.7063], ["Mg", 0.5618, 0.5412, 0.8478], ["Al", 0.7555, 0.0939, 0.8725], ["O", 0.5567, 0.4167, 0.6732], ["Mg", 0.0066, 0.1196, 0.8277], ["O", 0.9496, 0.8478, 0.7195], ["N", 0.9813, 0.2809, 0.7221], ["O", 0.4271, 0.4951, 0.7758], ["O", 0.2443, 0.8758, 0.7214], ["O", 0.1314, 0.5895, 0.7152], ["Mg", 0.4575, 0.594, 0.7403], ["O", 0.8924, 0.5598, 0.9079], ["Mg", 0.3416, 0.5083, 0.9464], ["Mg", 0.1726, 0.6539, 0.8292], ["Mg", 0.7436, 0.1134, 0.8032], ["O", 0.8295, 0.2781, 0.8778], ["O", 0.1709, 0.8392, 0.9597], ["Mg", 0.1937, 0.4738, 0.6982], ["N", 0.6631, 0.8532, 0.6242], ["O", 0.3346, 0.2681, 0.9165], ["O", 0.4213, 0.7443, 0.7579], ["O", 0.15, 0.1433, 0.6824], ["Mg", 0.3395, 0.8548, 0.8848], ["Mg", 0.8413, 0.6548, 0.7022], ["N", 0.345, 0.4181, 0.71], ["Al", 0.5377, 0.8369, 0.8379], ["N", 0.0467, 0.2023, 0.8678], ["Mg", 0.5151, 0.3494, 0.634], ["Mg", 0.9868, 0.8067, 0.636], ["O", 0.9919, 0.5012, 0.6216], ["O", 0.9755, 0.9255, 0.8208], ["Mg", 0.3995, 0.6468, 0.7954], ["Mg", 0.3271, 0.5126, 0.6392], ["O", 0.851, 0.1908, 0.9601], ["O", 0.1237, 0.502, 0.8644], ["O", 0.1657, 0.501, 0.6609], ["Mg", 0.2563, 0.2786, 0.8795], ["O", 0.1571, 0.8201, 0.6209], ["O", 0.3184, 0.6542, 0.9657], ["N", 0.0027, 0.0138, 0.9559], ["O", 0.0078, 0.494, 0.9624], ["Mg", 0.1708, 0.6656, 0.9464], ["Al", 0.8259, 0.994, 0.6376], ["Mg", 0.6418, 0.3157, 0.696], ["N", 0.7655, 0.5636, 0.8588], ["Mg", 0.8419, 0.5095, 0.9471], ["Mg", 0.7832, 0.7823, 0.7467], ["O", 0.323, 0.841, 0.6659], ["O", 0.1673, 0.3401, 0.963], ["O", 0.3353, 0.1433, 0.9626], ["N", 0.6985, 0.0072, 0.8396], ["Mg", 0.7428, 0.3933, 0.8855], ["N", 0.9823, 0.9851, 0.6273], ["Mg", 0.6525, 0.6601, 0.9455], ["O", 0.7555, 0.3092, 0.809], ["O", 0.3652, 0.1038, 0.8039], ["Mg", 0.4781, 0.8259, 0.6415]]}, "definitions": "The barrier for holes is the channel's valence edge less the insulator's, and that for electrons is the insulator's conduction edge less the channel's. By our own rule, the glass's valence edge passes over one filled level for every 20 anions, which in oxides usually puts it 0.2 to 0.7 eV under the highest, and with nitrogen can put it further. Its conduction edge passes over up to as many empty levels that are spread over fewer than ten atoms.", "run_times": ["r²SCAN and HSE06 on the channel's crystal (4 atoms): 11 s on 16 vCPUs (Intel Xeon).", "melt, quench and vibrations of the glass with PET-MAD, 6 runs (137 atoms): 3,003 to 3,242 s each on 4 vCPUs (AMD EPYC).", "r²SCAN relaxation of the glass in the DFT code, 6 runs (137 atoms): 147 to 644 s each on 16 vCPUs (Intel Xeon).", "levels of the glass in the DFT code, once with HSE06 and twice with dielectric-dependent PBE0, 6 runs (137 atoms): 400 to 563 s each on 16 vCPUs (Intel Xeon).", "melt and quench of the insulator on the channel with PET-MAD, 10 runs (321 atoms): 620 to 3,644 s each on 16 vCPUs (AMD EPYC, Intel Xeon).", "r²SCAN relaxation of the stack in the DFT code, 10 runs (411 atoms): 409 to 1,240 s each on 16 vCPUs (Intel Xeon)."]}